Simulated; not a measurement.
{"formula": "Ba3Fe2TiO9", "space_group": "P6_3mc", "property": "altermagnetism and spin splitting", "method": {"name": "r²SCAN+U (U = 2.5 eV on Fe and 1.4 eV on Ti)", "program": "dft", "known_error": "Its classing of a given order agreed with a second analysis for all 137 antiferromagnets in our tests, and r²SCAN overstated the largest splitting by 40% in the one metal that we set against photoemission (Yang et al., arXiv:2405.12575)."}, "notes": ["These values belong to the calculated collinear order, which may well not be the real one, and another order would have others.", "The remaining notes are on the crystal's structure and ground state.", "In our tests on oxides, the gap in r²SCAN with a U missed measured ones by 0.5 eV on average, and was about as often too wide as too narrow.", "r²SCAN+U can choose the wrong magnetic order, or give one to a crystal that really has none."], "values": {"is_altermagnet": true, "largest_spin_moment_within_a_sphere_μB": 3.93, "wave_type": "g", "mean_splitting_in_the_top_1_eV_of_filled_states_eV": 0.012, "mean_splitting_in_the_bottom_1_eV_of_empty_states_eV": 0.002, "largest_splitting_in_those_filled_states_eV": 0.132, "is_clearly_below_other_sorts_of_order": false, "best_other_order_less_best_altermagnet_meV_per_magnetic_atom": 0.9}, "structure": {"cell": {"a": 5.699, "c": 13.914}, "sites": [["Ba", "2a", 0, 0, 0], ["Ba", "2b", "1/3", "2/3", 0.1519], ["Ba", "2b", "1/3", "2/3", 0.8338], ["Fe", "2a", 0, 0, 0.247], ["Fe", "2b", "1/3", "2/3", 0.5906], ["Ti", "2b", "1/3", "2/3", 0.3972], ["O", "6c", 0.1672, 0.8328, 0.3314], ["O", "6c", 0.1723, 0.8277, 0.6662], ["O", "6c", 0.48, 0.52, 0.5038]], "relaxed_in": "r²SCAN+U (U = 2.5 eV on Fe and 1.4 eV on Ti)", "starting_structure": "a calculated one from the Materials Project"}, "ground_state": {"method": "r²SCAN+U", "program": "dft", "energy_above_hull_meV_per_atom": 10, "magnetic_order": "antiferromagnetic"}, "notes_on_the_results": {"notes": ["In the calculated order, spins are parallel out to 5.70 Å, and opposed in all of the Fe1–Fe2 pairs at 5.80 Å and in none at 6.93 Å. An element's sites are numbered as they come in the structure. The real crystal's pattern can be another.", "It is an altermagnet, of g-wave type. No translation or inversion takes one spin's atoms to the other's, but a sixfold screw rotation does. So the two spins' bands are split, with a sign that changes across four surfaces through Γ. Of the orders that were searched, the best that isn't an altermagnet lies 1.8 meV per Fe higher. An order that alternates from cell to cell is no altermagnet. For each of the 3 distinct ways to double the cell, the one that is most like this order was also run, with no atom moved from this order's own relaxed structure. The lowest of those, which alternates across the (001) planes, lies within 1 meV per Fe of it, which is too close to rank. The energy that is given for the best other order counts the lowest of the doubled cells too.", "The splittings leave out spin–orbit coupling, and are between each band and the same band of the other spin at its k-point. A mean splitting is over a mesh of 251 k-points that is skewed to keep off the planes where symmetry allows no splitting. The largest splitting found in the top 1 eV of the filled states is 0.13 eV, between −1.05 and −0.92 eV from the valence top, at a point near k = (0.22, 0.01, 0.31). Bands are paired in order of energy, which understates a splitting where they cross. Here k is in the reciprocal axes of the conventional cell."]}, "run_times": {"this_property": ["r²SCAN+U single point with band energies (30 atoms, 147 k-points, bands at 125 k-points, spin-polarised): 1.7 min on 16 vCPUs (AMD EPYC).", "r²SCAN+U single point, 4 runs (spin-polarised): from 32 s (30 atoms, 144 k-points) to 96 s (60 atoms, 72 k-points) on 16 vCPUs (AMD EPYC), summing to 4.3 min.", "Together these used 95 vCPU-minutes."]}}